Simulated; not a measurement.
{"formula": "La2NiRhZn4", "space_group": "Amm2", "property": "Bader charges", "method": {"name": "r²SCAN, with Bader's analysis of the density", "program": "our DFT code", "known_error": "In our tests on over 100 crystals, our DFT code's and VASP's mean charges of an element differed by 0.01 e in the median, and by about 0.3 e at most, in perchlorates, where our DFT code's match a calculation with all the electrons."}, "notes": ["Sites are numbered by element in the order of the structure's list, and are given only where an element's atoms differ by 0.05 e or more.", "A Bader charge is not an oxidation state: in a salt it's usually smaller, and in an alloy it also counts how the atoms share the space.", "Our own script averages the atoms' charges, and gives any maximum of the density on a bond between two like atoms of a non-metal or metalloid to those atoms.", "Electrons between the atoms, as in an electride, count as an atom's unless the density has a maximum there."], "values": {"mean_charges_e": {"La": 1.36, "Ni": -0.71, "Rh": -1.09, "Zn": -0.23}, "charges_of_unlike_sites_e": {"La1": 1.33, "La2": 1.38}, "mean_basin_volumes_Å3": {"La": 22.2, "Ni": 16.1, "Rh": 21.0, "Zn": 17.7}}, "structure": {"cell": {"a": 7.584, "b": 4.081, "c": 9.837}, "sites": [["La", "2a", 0, 0, 0], ["La", "2b", 0.5, 0, 0.1142], ["Ni", "2a", 0, 0, 0.268], ["Rh", "2b", 0.5, 0, 0.8479], ["Zn", "4c", 0.1909, 0, 0.7179], ["Zn", "4c", 0.2919, 0, 0.3934]], "relaxed_in": "r²SCAN", "starting_structure": "a calculated one from the Open Quantum Materials Database"}, "ground_state": {"method": "r²SCAN", "program": "our DFT code", "energy_above_hull_meV_per_atom": 12, "magnetic_order": "none"}, "run_times": {"this_property": ["Our DFT code, r²SCAN single point with Bader charges (8 atoms, 600 k-points): 66 s on 4 vCPUs (AMD EPYC)."]}}